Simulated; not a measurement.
{"formula": "Cs2RbP2", "space_group": "C2/c", "property": "band gap", "method": {"name": "HSE06, without phonons or spin–orbit coupling", "program": "dft", "known_error": "We have no test on such magnets, and in our tests on 44 magnetic insulators of 3d metals HSE06 missed the measured gap by 0.7 eV on average."}, "notes": ["The least direct gap is taken within one spin.", "HSE06's band edges were sought on its k-mesh, at points where the ground state's bands lie at or near their edges, and where its own levels pointed to a narrower gap. So a place that symmetry doesn't fix is usually taken from those bands, and is only rough.", "Coordinates of k are in the reciprocal axes of the conventional cell."], "caution": "The crystal's structure or ground state is in some doubt; see the notes after the results.", "structure": {"cell": {"a": 11.853, "b": 6.54, "c": 9.918, "beta": 105.46}, "sites": [["Cs", "8f", 0.152, 0.1832, 0.1433], ["Rb", "4e", 0, 0.6531, 0.25], ["P", "8f", 0.1656, 0.3136, 0.4967]], "relaxed_in": "r²SCAN+rVV10", "starting_structure": "a calculated one from the Alexandria database"}, "values": {"band_gap_eV": 0.5, "gap_type": "indirect, but nearly direct", "valence_top_at": "near k = (1, 0.23, 0)", "conduction_bottom_at": "zone-boundary point k = (1, 0, 0)", "least_direct_gap_eV": 0.52, "least_direct_gap_at": "zone-boundary point k = (1, 0, 0)", "sizes_of_the_largest_moments_within_atomic_spheres_μB": {"P": 0.14}}, "ground_state": {"method": "r²SCAN+rVV10", "program": "dft", "energy_above_hull_meV_per_atom": 49, "band_gap_eV": 0.0, "magnetic_order": "ferromagnetic", "kind_of_order_is_decided_in_this_method": false}, "notes_on_the_results": {"notes": ["At their nearest, the two edges' k-points lie 0.22 Å⁻¹ apart.", "Both edges belong to the minority spin.", "The structure was relaxed as a metal's, since r²SCAN+rVV10 leaves it no gap.", "The remaining notes are on the crystal's structure and ground state.", "The crystal's relaxation moved far from the starting structure.", "The magnetic order is undecided, since a rougher run with opposed spins, which are slight within the atomic spheres, ended near or below parallel spins and wasn't followed up. DFT often gives a metal weak moments that the real one lacks, so this one's may not be real.", "The ground state's bands, in r²SCAN+rVV10, touch or overlap only slightly, and that functional can close a real gap."]}, "run_times": {"this_property": ["HSE06 single point with band energies, 2 runs (10 atoms, 48 k-points, spin-polarised): 60 s (bands at 5 k-points) and 68 s (bands at 6 k-points) on 16 vCPUs (Intel Xeon)."]}}